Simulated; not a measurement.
{"formula": "Gd5Y11O24", "space_group": "P1", "property": "Mössbauer parameters", "of": {"nucleus": "155Gd"}, "method": {"name": "r²SCAN", "program": "dft", "known_error": "In our tests its isomer shifts missed 17 measured ones by 0.02 mm/s on average, of a range of 0.7."}, "notes": ["The parameters are for atoms at rest. Velocities are for the γ ray of 86.5 keV. The coupling is eQVzz, for the ground level's tabulated quadrupole moment Q of +1270 mb (Stone, IAEA, INDC(NDS)-0833, 2021). A site's number counts its element's sites in the structure's order.", "The isomer shift is against a source in SmPd₃, from the density at the nucleus by a straight line that is fitted to the measured shifts of 17 sites. Thirteen of those sites are in closely related silicides, and none is in an oxide. In our tests on three metals, Vzz was 0.4 to 1.6 times the measured one.", "Spin–orbit coupling is left out, which can move the gradients at and beside Gd. In our tests it moved some heavy elements' by next to nothing, and Bi's in Bi₂Se₃ by over half.", "The gradients are those of the magnetic state, whose order, uneven filling of the orbitals or slight distortion can give a site a gradient or an asymmetry that the structure's symmetry forbids.", "The remaining notes are on the crystal's structure and ground state.", "The gap in r²SCAN is typically 20 to 30% too narrow, by our tests.", "r²SCAN can choose the wrong magnetic order, or give one to a crystal that really has none."], "caution": "The crystal's structure or ground state is in some doubt; see the notes after the results.", "values": {"sites": {"Gd1": {"isomer_shift_mm_per_s": 0.48, "quadrupole_coupling_mm_per_s": -5.85, "Vzz_1e21_V_per_m2": -13.3, "asymmetry": 0.54, "Vzz_axis": "at 46° to its shortest bond (to O)"}, "Gd2": {"isomer_shift_mm_per_s": 0.48, "quadrupole_coupling_mm_per_s": -6.37, "Vzz_1e21_V_per_m2": -14.5, "asymmetry": 0.51, "Vzz_axis": "at 44° to its shortest bond (to O)"}, "Gd3": {"isomer_shift_mm_per_s": 0.48, "quadrupole_coupling_mm_per_s": -6.27, "Vzz_1e21_V_per_m2": -14.2, "asymmetry": 0.57, "Vzz_axis": "at 47° to its shortest bond (to O)"}, "Gd4": {"isomer_shift_mm_per_s": 0.48, "quadrupole_coupling_mm_per_s": -6.33, "Vzz_1e21_V_per_m2": -14.4, "asymmetry": 0.58, "Vzz_axis": "at 43° to its shortest bond (to O)"}, "Gd5": {"isomer_shift_mm_per_s": 0.48, "quadrupole_coupling_mm_per_s": -6.15, "Vzz_1e21_V_per_m2": -14.0, "asymmetry": 0.43, "Vzz_axis": "at 45° to its shortest bond (to O)"}}, "mean_isomer_shift_mm_per_s": 0.48}, "structure": {"cell": {"a": 9.228, "b": 9.244, "c": 9.245, "alpha": 109.54, "beta": 109.39, "gamma": 109.44}, "sites": [["Gd", "1a", 0, 0, 0], ["Gd", "1a", 0.0315, 0.749, 0.2183], ["Gd", "1a", 0.3143, 0.7803, 0.0315], ["Gd", "1a", 0.7489, 0.2802, 0.9668], ["Gd", "1a", 0.8125, 0.7807, 0.5308], ["Y", "1a", 0.0319, 0.2493, 0.716], ["Y", "1a", 0.065, 0.5633, 0.5007], ["Y", "1a", 0.2503, 0.2829, 0.4686], ["Y", "1a", 0.2818, 0.0312, 0.7486], ["Y", "1a", 0.283, 0.5313, 0.2512], ["Y", "1a", 0.4971, 0.4965, 0.9981], ["Y", "1a", 0.5307, 0.8125, 0.7818], ["Y", "1a", 0.5318, 0.3134, 0.2823], ["Y", "1a", 0.5645, 0.0647, 0.4996], ["Y", "1a", 0.7793, 0.5295, 0.7479], ["Y", "1a", 0.782, 0.032, 0.2505], ["O", "1a", 0.011, 0.3024, 0.4891], ["O", "1a", 0.0134, 0.488, 0.2212], ["O", "1a", 0.0224, 0.0033, 0.2646], ["O", "1a", 0.0449, 0.8022, 0.4822], ["O", "1a", 0.0487, 0.7673, 0.9748], ["O", "1a", 0.055, 0.0452, 0.7913], ["O", "1a", 0.2385, 0.4962, 0.9794], ["O", "1a", 0.2532, 0.2635, 0.2114], ["O", "1a", 0.2717, 0.7927, 0.7793], ["O", "1a", 0.2926, 0.2701, 0.7174], ["O", "1a", 0.3157, 0.8015, 0.2938], ["O", "1a", 0.3243, 0.5628, 0.5211], ["O", "1a", 0.5089, 0.0179, 0.7049], ["O", "1a", 0.5105, 0.2914, 0.5208], ["O", "1a", 0.5167, 0.2577, 0.0189], ["O", "1a", 0.5449, 0.0649, 0.2408], ["O", "1a", 0.5501, 0.5704, 0.2779], ["O", "1a", 0.5549, 0.7594, 0.0105], ["O", "1a", 0.7365, 0.7567, 0.7376], ["O", "1a", 0.7474, 0.5405, 0.9865], ["O", "1a", 0.7709, 0.9916, 0.4775], ["O", "1a", 0.7888, 0.0697, 0.0213], ["O", "1a", 0.8123, 0.5172, 0.5094], ["O", "1a", 0.8236, 0.3031, 0.7574]], "relaxed_in": "r²SCAN", "starting_structure": "a guess, made by putting other elements into another crystal's structure, and relaxing or resizing it with learned potentials"}, "ground_state": {"method": "r²SCAN", "program": "dft", "energy_above_hull_meV_per_atom": 1, "magnetic_order": "ferrimagnetic", "kind_of_order_is_decided_in_this_method": false}, "notes_on_the_results": {"notes": ["No hyperfine field is given, since in our tests at Eu and Gd its contact part was 3 to 8 times the whole measured field.", "The remaining notes are on the crystal's structure and ground state.", "The magnetic order is undecided, since the lowest states are too close to rank with confidence.", "The gap depends on the order: in r²SCAN and on the same k-points, another state, with opposed spins and no net moment, has a gap that is 0.05 eV wider."]}, "run_times": {"this_property": ["r²SCAN single point with electric field gradients (40 atoms, 4×4×4 k-mesh, spin-polarised): 3.6 min on 16 vCPUs (AMD EPYC)."]}}